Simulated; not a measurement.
{"formula": "CrV2S4", "space_group": "C2/m", "property": "altermagnetism and spin splitting", "method": {"name": "r²SCAN", "program": "dft", "known_error": "Its classing of a given order agreed with a second analysis for all 137 antiferromagnets in our tests, so it is as sure as the calculated order and structure."}, "notes": ["These values belong to the calculated collinear order, which may well not be the real one, and another order would have others.", "The remaining notes are on the crystal's structure and ground state.", "r²SCAN can give a metal moments that are too large, or that the real one lacks, and can choose the wrong order."], "caution": "The crystal's structure or ground state is in some doubt; see the notes after the results.", "structure": {"cell": {"a": 12.553, "b": 3.399, "c": 6.001, "beta": 116.35}, "sites": [["Cr", "2a", 0, 0, 0], ["V", "4i", 0.2615, 0, 0.2997], ["S", "4i", 0.1137, 0, 0.4436], ["S", "4i", 0.3673, 0, 0.0263]], "relaxed_in": "r²SCAN", "starting_structure": "a calculated one from the Materials Project"}, "values": {"is_altermagnet": false, "largest_spin_moment_within_a_sphere_μB": 2.66}, "ground_state": {"method": "r²SCAN", "program": "dft", "energy_above_hull_meV_per_atom": 16, "magnetic_order": "antiferromagnetic"}, "notes_on_the_results": {"notes": ["In the calculated order, spins are opposed in all of the Cr–V pairs at 2.96 Å and in half of the V–V pairs at 3.06 Å. The real crystal's pattern can be another.", "It isn't an altermagnet, since a translation takes one spin's atoms to the other's, which makes the two spins' bands the same at every k-point. None of the orders that were searched is one.", "The remaining notes are on the crystal's structure and ground state.", "In its magnetic order, a distortion strains the crystal by up to 0.5% and shifts atoms by up to 0.02 Å, which is averaged out in the structure that is given.", "The ground state's bands, in r²SCAN, touch or overlap only slightly, and that functional can close a real gap."]}}